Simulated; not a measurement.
{"formula": "NiIr3", "space_group": "C2/m", "property": "magnetocrystalline anisotropy and orbital moments", "method": {"name": "r²SCAN with spin–orbit coupling, in the projected form, by second variation, summed by tetrahedra", "program": "dft", "known_error": "On 20 ferromagnetic metals in our tests, given their measured structures and orders, it had the measured easy direction for 16 and the anisotropy constant within a factor of two for 10, but another order can reverse its sign. r²SCAN has no unique form for spins that can tilt. On 60 random magnets with small cells, in the DFT code but with smearing, older PAW data and coarser k-meshes, the spin–orbit part in its multicollinear form, which we trust less, differed from the projected form's by a median of 21%, and had the other sign for 6. In the projected form, second variation came within 10% of self-consistent runs for 56 of the 58 of those that had both."}, "notes": ["The anisotropy field is 2K/M, the magnetic hardness is √(K/μ₀M²), and the bound on the energy product is for a coercivity as large as that field.", "With so heavy an element, second variation can be a third off a self-consistent result.", "The anisotropy is for 0 K, and includes the dipolar energy. We haven't tested the orbital moments against measurements.", "An element's sites are numbered as they come in the structure.", "The remaining notes are on the crystal's structure and ground state.", "r²SCAN can give a metal moments that are too large, or that the real one lacks, and can choose the wrong order."], "values": {"anisotropy_constant_MJ_per_m3": 1.41, "anisotropy_energy_meV_per_magnetic_atom": 0.47, "easy_axis": "b", "hard_axis": "[1 0 −0.14]", "direction_is_clear_of_the_k_point_error": true, "anisotropy_field_T": 16, "magnetic_hardness_parameter": 5.89, "bound_on_the_energy_product_kJ_per_m3": 10, "spin_magnetisation_T": 0.23, "orbital_moments_μB": {"spins along b": {"Ni": 0.007, "Ir1": 0.008, "Ir2": 0.025}, "spins along [0.13 0 1]": {"Ni": 0.021, "Ir1": 0.016, "Ir2": 0.023}}}, "structure": {"cell": {"a": 8.807, "b": 2.696, "c": 4.607, "beta": 100.17}, "sites": [["Ni", "2a", 0, 0, 0], ["Ir", "2d", 0, 0.5, 0.5], ["Ir", "4i", 0.2496, 0, 0.7536]], "relaxed_in": "r²SCAN", "starting_structure": "a calculated one from the Alexandria database"}, "ground_state": {"method": "r²SCAN", "program": "dft", "energy_above_hull_meV_per_atom": 18, "magnetic_order": "ferromagnetic"}, "notes_on_the_results": {"notes": ["Spin–orbit coupling is added to the collinear state by second variation. In r²SCAN the spin moments within atomic spheres are Ni 0.72, Ir1 0.19, Ir2 0.09 μB.", "The easiest direction is b. Spins along [0.13 0 1] cost 0.47 meV per magnetic atom more, and along [1 0 −0.14], the hardest, 1.66. The barrier between the first two is K = 1.41 MJ/m³, to within about 0.13 from the k-points and how they are summed.", "In meV per magnetic atom, the energy along [0.13 0 1] less that along b is made of +0.48 from spin–orbit coupling in second variation with smearing, −0.01 from removing the smearing and +0.00 from the dipolar fields between the atoms (without a sample's shape). Half the change in each element's spin–orbit energy is Ni −0.05, Ir +0.50. That splits what two elements cause together equally between them, and would add up to the first part if second order were exact.", "Orbital moments are means over a site's atoms, projected on orthogonalised (Löwdin) atomic orbitals, in second variation, and positive where parallel to the atom's spin.", "The dipolar part is summed over the spin density of the run without spin–orbit coupling. It leaves out each atom's field on itself, taking an atom to be all the points that lie nearest to it.", "In its projected form, r²SCAN sees the spin density only along the direction that is being tested, so a tilt of the spins away from that direction has no exchange field.", "The finest k-mesh has 20,736 points. The directions' energies are summed on it by tetrahedra, which have no smearing but converge more slowly with the k-mesh. The density, the spin and orbital moments and the elements' shares have a Gaussian smearing of 0.1 eV. The PAW data and the cutoff, of 627 eV, are the defaults of the DFT code."]}, "run_times": {"this_property": ["r²SCAN single point (4 atoms, 768 k-points, spin-polarised): 49 s on 4 vCPUs (Intel Xeon).", "NumPy and SciPy, dipolar sum over the spin density: 3 s on 4 vCPUs (Intel Xeon).", "r²SCAN single point with force-theorem magnetic anisotropy, continued from the converged state, 2 runs (4 atoms, 768 k-points, spin-polarised): 8.5 min (6,144-point k-mesh for the non-self-consistent bands) and 18 min (20,736-point k-mesh for the non-self-consistent bands) on 4 vCPUs (Intel Xeon).", "Together these used 1.8 vCPU-hours."]}}